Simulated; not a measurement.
{"formula": "Ru2O3F3", "space_group": "R-3", "property": "infrared spectrum", "method": {"name": "PBEsol+U (U = 3.5 eV on Ru), from the harmonic vibrations at Γ and the Born charges", "program": "dft", "known_error": "In our tests of r²SCAN on 200 measured infrared and Raman lines of 41 crystals, half of the frequencies were within 1.6% and nine in ten within 7%, soft ones worst, but no intensity was compared with a measurement; none of those tests was on a magnet or was in PBEsol+U."}, "notes": ["By symmetry, the optical modes are 48Ag, seen in Raman spectra alone; and 45Au, seen in infrared spectra alone.", "Only a few kinds of bond are examined in naming a mode's motion, so it may also stretch others.", "The lines are at their harmonic, transverse frequencies. Stability away from Γ wasn't calculated. Intensities are areas, averaged over directions and for a mole of the formula as it's written. A relative one has the largest as 100, and is null where symmetry forbids the line. Only the main shares of the kinetic energy are given.", "The remaining notes are on the crystal's structure and ground state.", "r²SCAN can choose the wrong magnetic order, or give one to a crystal that really has none."], "caution": "Some of these results are doubtful; see the notes after them.", "structure": {"cell": {"a": 10.445, "c": 12.703}, "sites": [["Ru", "6c", 0, 0, 0.2338], ["Ru", "18f", 0.0004, 0.4964, 0.2371], ["O", "18f", 0.025, 0.8609, 0.165], ["O", "18f", 0.0351, 0.7717, 0.4637], ["F", "18f", 0.0257, 0.8622, 0.6632], ["F", "18f", 0.0387, 0.7765, 0.9627]], "relaxed_in": "r²SCAN", "starting_structure": "a calculated one from the Alexandria database"}, "values": {"infrared_active_lines": 45, "strongest_line_cm-1": 742, "its_intensity_km_per_mol": 3298, "total_intensity_km_per_mol": 9740, "highest_polar_longitudinal_frequency_cm-1": 870, "lines": [{"frequency_cm-1": 84, "symmetry": "Ag", "relative_intensity": null, "raman_active": true, "kinetic_energy": "Ru 66%, F 18%, O 16%"}, {"frequency_cm-1": 85, "symmetry": "Ag", "relative_intensity": null, "raman_active": true, "kinetic_energy": "Ru 66%, F 19%, O 16%"}, {"frequency_cm-1": 87, "symmetry": "Ag", "relative_intensity": null, "raman_active": true, "kinetic_energy": "Ru 65%, O 21%"}, {"frequency_cm-1": 93, "symmetry": "Ag", "relative_intensity": null, "raman_active": true, "kinetic_energy": "Ru 66%, F 20%"}, {"frequency_cm-1": 94, "symmetry": "Ag", "relative_intensity": null, "raman_active": true, "kinetic_energy": "Ru 69%, F 17%"}, {"frequency_cm-1": 95, "symmetry": "Ag", "relative_intensity": null, "raman_active": true, "kinetic_energy": "Ru 73%, F 16%"}, {"frequency_cm-1": 97, "symmetry": "Au", "relative_intensity": 0, "raman_active": false, "kinetic_energy": "F 63%, O 36%"}, {"frequency_cm-1": 105, "symmetry": "Ag", "relative_intensity": null, "raman_active": true, "kinetic_energy": "F 66%, O 26%"}, {"frequency_cm-1": 117, "symmetry": "Au", "relative_intensity": 0, "raman_active": false, "kinetic_energy": "F 68%, O 30%"}, {"frequency_cm-1": 140, "symmetry": "Au", "relative_intensity": 0, "raman_active": false, "kinetic_energy": "Ru 86%"}, {"frequency_cm-1": 145, "symmetry": "Ag", "relative_intensity": null, "raman_active": true, "kinetic_energy": "F 69%, O 27%"}, {"frequency_cm-1": 148, "symmetry": "Au", "relative_intensity": 0, "raman_active": false, "kinetic_energy": "Ru 85%"}, {"frequency_cm-1": 149, "symmetry": "Au", "relative_intensity": 0, "raman_active": false, "kinetic_energy": "Ru 83%"}, {"frequency_cm-1": 169, "symmetry": "Ag", "relative_intensity": null, "raman_active": true, "kinetic_energy": "F 84%"}, {"frequency_cm-1": 169, "symmetry": "Au", "relative_intensity": 0, "raman_active": false, "kinetic_energy": "F 82%"}, {"frequency_cm-1": 173, "symmetry": "Ag", "relative_intensity": null, "raman_active": true, "kinetic_energy": "F 85%"}, {"frequency_cm-1": 180, "symmetry": "Ag", "relative_intensity": null, "raman_active": true, "kinetic_energy": "F 83%"}, {"frequency_cm-1": 189, "symmetry": "Au", "relative_intensity": 0, "raman_active": false, "kinetic_energy": "F 80%"}, {"frequency_cm-1": 193, "symmetry": "Au", "relative_intensity": 0, "raman_active": false, "kinetic_energy": "F 81%"}, {"frequency_cm-1": 200, "symmetry": "Ag", "relative_intensity": null, "raman_active": true, "kinetic_energy": "Ru 42%, O 30%, F 29%"}, {"frequency_cm-1": 202, "symmetry": "Au", "relative_intensity": 0, "raman_active": false, "kinetic_energy": "F 89%"}, {"frequency_cm-1": 214, "symmetry": "Ag", "relative_intensity": null, "raman_active": true, "kinetic_energy": "O 49%, Ru 37%"}, {"frequency_cm-1": 218, "symmetry": "Ag", "relative_intensity": null, "raman_active": true, "kinetic_energy": "Ru 38%, O 32%, F 30%"}, {"frequency_cm-1": 218, "symmetry": "Au", "relative_intensity": 0, "raman_active": false, "kinetic_energy": "F 40%, O 33%, Ru 27%"}, {"frequency_cm-1": 223, "symmetry": "Au", "relative_intensity": 0, "raman_active": false, "kinetic_energy": "O 40%, Ru 32%, F 29%"}, {"frequency_cm-1": 227, "symmetry": "Au", "relative_intensity": 0, "raman_active": false, "kinetic_energy": "F 42%, O 31%, Ru 27%"}, {"frequency_cm-1": 229, "symmetry": "Ag", "relative_intensity": null, "raman_active": true, "kinetic_energy": "F 66%, Ru 23%"}, {"frequency_cm-1": 231, "symmetry": "Au", "relative_intensity": 2, "raman_active": false, "kinetic_energy": "F 39%, O 31%, Ru 30%"}, {"frequency_cm-1": 237, "symmetry": "Au", "relative_intensity": 0, "raman_active": false, "kinetic_energy": "Ru 39%, F 35%, O 25%"}, {"frequency_cm-1": 240, "symmetry": "Au", "relative_intensity": 0, "raman_active": false, "kinetic_energy": "F 44%, Ru 29%, O 27%"}, {"frequency_cm-1": 243, "symmetry": "Ag", "relative_intensity": null, "raman_active": true, "kinetic_energy": "F 66%, O 18%, Ru 16%"}, {"frequency_cm-1": 246, "symmetry": "Ag", "relative_intensity": null, "raman_active": true, "kinetic_energy": "F 58%, O 28%"}, {"frequency_cm-1": 256, "symmetry": "Au", "relative_intensity": 0, "raman_active": false, "kinetic_energy": "F 45%, O 34%, Ru 21%"}, {"frequency_cm-1": 257, "symmetry": "Ag", "relative_intensity": null, "raman_active": true, "kinetic_energy": "F 53%, Ru 33%"}, {"frequency_cm-1": 258, "symmetry": "Au", "relative_intensity": 0, "raman_active": false, "kinetic_energy": "F 48%, O 35%, Ru 17%"}, {"frequency_cm-1": 259, "symmetry": "Ag", "relative_intensity": null, "raman_active": true, "kinetic_energy": "F 58%, O 29%"}, {"frequency_cm-1": 264, "symmetry": "Ag", "relative_intensity": null, "raman_active": true, "kinetic_energy": "F 50%, Ru 30%, O 20%"}, {"frequency_cm-1": 268, "symmetry": "Au", "relative_intensity": 3, "raman_active": false, "kinetic_energy": "F 43%, O 33%, Ru 25%"}, {"frequency_cm-1": 270, "symmetry": "Ag", "relative_intensity": null, "raman_active": true, "kinetic_energy": "F 42%, O 30%, Ru 28%"}, {"frequency_cm-1": 272, "symmetry": "Au", "relative_intensity": 0, "raman_active": false, "kinetic_energy": "F 47%, O 39%"}, {"frequency_cm-1": 274, "symmetry": "Au", "relative_intensity": 0, "raman_active": false, "kinetic_energy": "O 46%, F 38%, Ru 16%"}, {"frequency_cm-1": 276, "symmetry": "Ag", "relative_intensity": null, "raman_active": true, "kinetic_energy": "F 38%, O 37%, Ru 25%"}, {"frequency_cm-1": 280, "symmetry": "Ag", "relative_intensity": null, "raman_active": true, "kinetic_energy": "O 41%, F 32%, Ru 27%"}, {"frequency_cm-1": 282, "symmetry": "Ag", "relative_intensity": null, "raman_active": true, "kinetic_energy": "Ru 51%, O 36%"}, {"frequency_cm-1": 283, "symmetry": "Au", "relative_intensity": 2, "raman_active": false, "kinetic_energy": "F 40%, O 39%, Ru 21%"}, {"frequency_cm-1": 288, "symmetry": "Ag", "relative_intensity": null, "raman_active": true, "kinetic_energy": "O 80%"}, {"frequency_cm-1": 297, "symmetry": "Au", "relative_intensity": 3, "raman_active": false, "kinetic_energy": "O 54%, F 32%"}, {"frequency_cm-1": 305, "symmetry": "Au", "relative_intensity": 9, "raman_active": false, "kinetic_energy": "O 46%, F 33%, Ru 22%"}, {"frequency_cm-1": 305, "symmetry": "Ag", "relative_intensity": null, "raman_active": true, "kinetic_energy": "O 66%, Ru 19%"}, {"frequency_cm-1": 320, "symmetry": "Ag", "relative_intensity": null, "raman_active": true, "kinetic_energy": "O 73%, F 19%"}, {"frequency_cm-1": 322, "symmetry": "Au", "relative_intensity": 4, "raman_active": false, "kinetic_energy": "O 53%, F 26%, Ru 20%"}, {"frequency_cm-1": 327, "symmetry": "Au", "relative_intensity": 6, "raman_active": false, "kinetic_energy": "O 59%, F 31%"}, {"frequency_cm-1": 328, "symmetry": "Ag", "relative_intensity": null, "raman_active": true, "kinetic_energy": "F 43%, O 36%, Ru 21%"}, {"frequency_cm-1": 334, "symmetry": "Ag", "relative_intensity": null, "raman_active": true, "kinetic_energy": "F 59%, O 21%, Ru 20%"}, {"frequency_cm-1": 339, "symmetry": "Au", "relative_intensity": 4, "raman_active": false, "kinetic_energy": "O 71%, Ru 16%"}, {"frequency_cm-1": 350, "symmetry": "Au", "relative_intensity": 2, "raman_active": false, "kinetic_energy": "O 47%, F 31%, Ru 22%"}, {"frequency_cm-1": 354, "symmetry": "Ag", "relative_intensity": null, "raman_active": true, "kinetic_energy": "O 78%"}, {"frequency_cm-1": 389, "symmetry": "Ag", "relative_intensity": null, "raman_active": true, "kinetic_energy": "Ru 52%, O 39%"}, {"frequency_cm-1": 403, "symmetry": "Au", "relative_intensity": 3, "raman_active": false, "kinetic_energy": "Ru 55%, O 35%"}, {"frequency_cm-1": 414, "symmetry": "Ag", "relative_intensity": null, "raman_active": true, "kinetic_energy": "O 53%, Ru 31%, F 16%"}, {"frequency_cm-1": 414, "symmetry": "Au", "relative_intensity": 2, "raman_active": false, "kinetic_energy": "Ru 48%, O 37%"}, {"frequency_cm-1": 427, "symmetry": "Au", "relative_intensity": 4, "raman_active": false, "kinetic_energy": "O 45%, Ru 34%, F 20%"}, {"frequency_cm-1": 434, "symmetry": "Ag", "relative_intensity": null, "raman_active": true, "kinetic_energy": "Ru 51%, O 36%"}, {"frequency_cm-1": 440, "symmetry": "Au", "relative_intensity": 5, "raman_active": false, "kinetic_energy": "F 38%, O 35%, Ru 28%"}, {"frequency_cm-1": 444, "symmetry": "Ag", "relative_intensity": null, "raman_active": true, "kinetic_energy": "F 51%, O 32%, Ru 17%"}, {"frequency_cm-1": 449, "symmetry": "Ag", "relative_intensity": null, "raman_active": true, "kinetic_energy": "F 66%, O 20%"}, {"frequency_cm-1": 451, "symmetry": "Au", "relative_intensity": 11, "raman_active": false, "kinetic_energy": "F 86%"}, {"frequency_cm-1": 454, "symmetry": "Au", "relative_intensity": 1, "raman_active": false, "kinetic_energy": "F 86%"}, {"frequency_cm-1": 456, "symmetry": "Ag", "relative_intensity": null, "raman_active": true, "kinetic_energy": "F 80%"}, {"frequency_cm-1": 459, "symmetry": "Ag", "relative_intensity": null, "raman_active": true, "kinetic_energy": "F 67%, O 17%, Ru 16%"}, {"frequency_cm-1": 459, "symmetry": "Au", "relative_intensity": 6, "raman_active": false, "kinetic_energy": "O 53%, Ru 28%, F 19%"}, {"frequency_cm-1": 464, "symmetry": "Au", "relative_intensity": 10, "raman_active": false, "kinetic_energy": "F 85%"}, {"frequency_cm-1": 464, "symmetry": "Ag", "relative_intensity": null, "raman_active": true, "kinetic_energy": "F 77%"}, {"frequency_cm-1": 467, "symmetry": "Au", "relative_intensity": 28, "raman_active": false, "kinetic_energy": "F 79%"}, {"frequency_cm-1": 469, "symmetry": "Au", "relative_intensity": 2, "raman_active": false, "kinetic_energy": "F 49%, O 30%, Ru 21%"}, {"frequency_cm-1": 470, "symmetry": "Ag", "relative_intensity": null, "raman_active": true, "kinetic_energy": "F 69%, O 20%"}, {"frequency_cm-1": 473, "symmetry": "Ag", "relative_intensity": null, "raman_active": true, "kinetic_energy": "F 79%"}, {"frequency_cm-1": 474, "symmetry": "Au", "relative_intensity": 7, "raman_active": false, "kinetic_energy": "O 42%, F 36%, Ru 22%"}, {"frequency_cm-1": 481, "symmetry": "Ag", "relative_intensity": null, "raman_active": true, "kinetic_energy": "F 42%, O 35%, Ru 23%"}, {"frequency_cm-1": 483, "symmetry": "Au", "relative_intensity": 22, "raman_active": false, "kinetic_energy": "F 66%, O 26%"}, {"frequency_cm-1": 490, "symmetry": "Ag", "relative_intensity": null, "raman_active": true, "kinetic_energy": "O 51%, Ru 31%, F 17%"}, {"frequency_cm-1": 737, "symmetry": "Ag", "relative_intensity": null, "raman_active": true, "kinetic_energy": "O 91%", "motion": "stretches Ru–O"}, {"frequency_cm-1": 742, "symmetry": "Au", "relative_intensity": 100, "raman_active": false, "kinetic_energy": "O 93%", "motion": "stretches Ru–O"}, {"frequency_cm-1": 766, "symmetry": "Ag", "relative_intensity": null, "raman_active": true, "kinetic_energy": "O 92%", "motion": "stretches Ru–O"}, {"frequency_cm-1": 767, "symmetry": "Au", "relative_intensity": 33, "raman_active": false, "kinetic_energy": "O 92%", "motion": "stretches Ru–O"}, {"frequency_cm-1": 770, "symmetry": "Ag", "relative_intensity": null, "raman_active": true, "kinetic_energy": "O 92%", "motion": "stretches Ru–O"}, {"frequency_cm-1": 776, "symmetry": "Au", "relative_intensity": 2, "raman_active": false, "kinetic_energy": "O 92%", "motion": "stretches Ru–O"}, {"frequency_cm-1": 792, "symmetry": "Ag", "relative_intensity": null, "raman_active": true, "kinetic_energy": "O 93%", "motion": "stretches Ru–O"}, {"frequency_cm-1": 795, "symmetry": "Au", "relative_intensity": 0, "raman_active": false, "kinetic_energy": "O 92%", "motion": "stretches Ru–O"}, {"frequency_cm-1": 815, "symmetry": "Ag", "relative_intensity": null, "raman_active": true, "kinetic_energy": "O 94%", "motion": "stretches Ru–O"}, {"frequency_cm-1": 816, "symmetry": "Au", "relative_intensity": 14, "raman_active": false, "kinetic_energy": "O 95%", "motion": "stretches Ru–O"}, {"frequency_cm-1": 835, "symmetry": "Ag", "relative_intensity": null, "raman_active": true, "kinetic_energy": "O 94%", "motion": "stretches Ru–O"}, {"frequency_cm-1": 850, "symmetry": "Au", "relative_intensity": 7, "raman_active": false, "kinetic_energy": "O 93%", "motion": "stretches Ru–O"}]}, "ground_state": {"method": "r²SCAN", "program": "dft", "energy_above_hull_meV_per_atom": 23, "magnetic_order": "antiferromagnetic"}, "notes_on_the_results": {"notes": ["Those differ slightly, which adds to the error of any difference between the runs, and can by itself fail a check.", "In r²SCAN the gap is under 0.3 eV, so the crystal was relaxed again in PBEsol+U, with a U of 3.5 eV on Ru. These results are for that crystal, and the structure that is given is the one from which it began. The new cell is 0.2% larger, with the space group P-1, and its gap on the k-mesh is 0.62 eV. Any axes, sites and symmetries in these results are that group's.", "The Born charges, as means over directions and each element's atoms, are 5.47 for Ru, −1.94 for O and −1.70 for F. A line's dipole needn't follow from the mean Born charges, since their principal values run from 4.03 to 7.86 for Ru, from −6.85 to 0.12 for O and from −4.27 to −0.37 for F.", "The remaining notes are on the crystal's structure and ground state.", "In its magnetic order, a distortion strains the crystal by up to 0.4% and shifts atoms by up to 0.09 Å, which is averaged out in the structure that is given.", "Without a U, the gap in r²SCAN of a compound with moments on an open d shell can be several times too narrow.", "The ground state leaves out spin–orbit coupling, which is strong on Ru, and can change or remove the moments, and with them the order and any gap."]}, "run_times": {"this_property": ["PBEsol+U single point, 7 runs (32 atoms, spin-polarised): from 34 s to 79 s (both of those: 3×3×3 k-mesh) on 16 vCPUs, summing to 6.1 min.", "PBEsol+U search for the lowest filling of the orbitals (32 atoms, 8 k-points, spin-polarised, light settings): 12 min on 4 vCPUs (Intel Xeon).", "PBEsol+U single point (32 atoms, 3×3×3 k-mesh, spin-polarised): 27 s on 16 vCPUs (AMD EPYC).", "PBEsol+U relaxation (32 atoms, 48 k-points, spin-polarised, 14 steps): 2.2 min on 16 vCPUs (Intel Xeon).", "PBEsol+U single point with band energies, 2 runs (32 atoms, 96 k-points, spin-polarised): 1.9 min (bands at 37 k-points) and 4.0 min (bands at 148 k-points) on 16 vCPUs (Intel Xeon).", "PBEsol+U DFPT Γ-point phonons, permittivity and Born charges with their ground state (32 atoms, 96 k-points, further k-points of its own for the field's response, spin-polarised): 38 min on 16 vCPUs (Intel Xeon).", "Together these used 15 vCPU-hours."]}}